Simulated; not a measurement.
{"guest": "Ir", "face": "TiN(100)", "about": "Ir in place of N, from the face inwards. That bears on whether it gathers at the face of a growing film of TiN, or is buried in it.", "method": "Plane-wave PAW DFT in VASP 6.6.1, with its usual datasets at 450 eV. rev-vdW-DF2 made the structures, from the proposals of the learned potential PET-MAD. RPBE, BEEF-vdW and r²SCAN+rVV10 are single points on those, with all lengths scaled to each one's own lattice. The face is an ideal one, in a small cell with no other defect, and energies are electronic unless they say otherwise. The slab is Ti48N48, 10.6 Å thick with its lowest 32 atoms held, in a cell of 0.72 nm² by 24.1 Å. Its k-mesh is 3×3 for structures and 4×4 shifted for energies, which are extrapolated from a Gaussian smearing of 0.2 eV, and have a dipole correction. The slab's runs have no spin, and each state was tested for a magnet from one start in rev-vdW-DF2. Against rev-vdW-DF2's, lengths are +1.1% in RPBE, +0.6% in BEEF-vdW, +0.0% in r²SCAN+rVV10. The guest is counted from solid Ir, and the atom that it replaces from NH3 less 3/2 H2, in the gas, which needn't be in equilibrium with this compound.", "search": "One N atom was replaced in each of 3 of its planes. At each site, PET-MAD relaxed 32 starts up to 1.5 Å off the site, and DFT the lowest one or two that stayed within 2.4 Å of it and left the other atoms on theirs. Any structure in which whole planes of the film had slid was set aside, even if lower, since these values are for the unfaulted film. The guest may be lower between the atoms, on top of the face, or where a neighbour has filled the site, none of which is sought here, and nor is any barrier.", "known_errors": ["Our check against measurements, mostly quoted ones, had only lone atoms in pure metals, with no halogen and only two on a lattice site. It added the interstitials' zero-point energies. For the deepest H's energy against the enthalpy of solution in the bulk, in 14 cases (H), rev-vdW-DF2 was off by a mean 0.11 eV (24% of their mean size), and by 21% in the changes between them, which met our mark. The first figure is 42% in RPBE, 52% in BEEF-vdW and 23% in r²SCAN+rVV10. For the face's state against the deepest, beside the enthalpy of segregation, in 15 cases (C, S, Si and H), rev-vdW-DF2 was off by a mean 0.29 eV (23% of their mean size), and by 56% in the changes between them, which missed our mark. The first figure is 25% in RPBE, 25% in BEEF-vdW and 30% in r²SCAN+rVV10. Those on a lattice site were off by 0.70 eV (50%) and 0.75 eV (79%), against measurements that we had marked beforehand as weak.", "In random samples, the differences between a case's states and tops moved by a mean 0.01 eV (1% of their mean size) and at most 0.10 eV, in 174 cases, with two more k-points each way in rev-vdW-DF2. Lone atoms' formation energies then moved by a mean 0.01 eV (1% of their mean size) and at most 0.14 eV, in 171 cases. The Bader charges' grid wasn't tested.", "Our DFT code, a second code with its own datasets, differed on the energies between states and tops by a mean 0.02 eV (1% of their mean size) and at most 0.14 eV, in 122 cases, and in r²SCAN+rVV10 by a mean 0.02 eV (1% of their mean size) and at most 0.15 eV, in 122 cases. It didn't repeat the formation energies.", "On lattice sites, a larger slab moved those differences in rev-vdW-DF2 by a mean 0.11 eV (13% of their mean size) and at most 0.53 eV, in 18 cases, and the formation energies by a mean 0.09 eV (5% of their mean size) and at most 0.59 eV, in 20 cases.", "Between the atoms, a larger slab moved those differences in rev-vdW-DF2 by a mean 0.08 eV (4% of their mean size) and at most 0.37 eV, in 9 cases, and the formation energies by a mean 0.05 eV (4% of their mean size) and at most 0.20 eV, in 9 cases.", "With three times the starts, on the same potential, 1 of 119 states and 1 of 15 tops were new or over 0.05 eV lower."], "sites": [{"site_under_the_outermost_atoms_Å": 0.0, "the_guest_lies": "beside or over the vacancy, rather than in it", "formation_energy_eV": {"rev-vdW-DF2": 2.68, "RPBE": 1.82, "BEEF-vdW": 2.19, "r²SCAN+rVV10": 2.71, "range": "0.89 eV, 38% of their mean size", "signs": "agree"}, "energy_over_that_at_4.3_Å_eV": {"rev-vdW-DF2": -4.53, "RPBE": -4.41, "BEEF-vdW": -4.56, "r²SCAN+rVV10": -4.57, "range": "0.16 eV, 4% of their mean size", "signs": "agree"}, "in_rev-vdW-DF2": {"move_off_the_site_Å": 1.11, "height_over_the_clean_face's_outermost_atoms_Å": 1.11, "nearest_neighbours_Å": {"Ti": [2.54, 2.54, 2.54, 2.54]}, "bader_charge_e": -1.28, "largest_move_of_a_film_atom_Å": 0.12, "it_and_its_neighbours_Å": "Ir 0.00 0.00 1.11; Ti 0.00 2.22 -0.11; Ti -2.22 0.00 -0.11; Ti 2.22 0.00 -0.11; Ti 0.00 -2.22 -0.11"}}, {"site_under_the_outermost_atoms_Å": 2.1, "the_guest_lies": "beside or over the vacancy, rather than in it", "formation_energy_eV": {"rev-vdW-DF2": 6.62, "RPBE": 5.68, "BEEF-vdW": 6.13, "r²SCAN+rVV10": 6.7, "range": "1.02 eV, 16% of their mean size", "signs": "agree"}, "energy_over_that_at_4.3_Å_eV": {"rev-vdW-DF2": -0.6, "RPBE": -0.55, "BEEF-vdW": -0.62, "r²SCAN+rVV10": -0.58, "range": "0.07 eV, 12% of their mean size", "signs": "agree"}, "in_rev-vdW-DF2": {"move_off_the_site_Å": 0.81, "height_over_the_clean_face's_outermost_atoms_Å": -1.34, "nearest_neighbours_Å": {"Ti": [2.22, 2.41, 2.41, 2.41, 2.41, 2.99]}, "bader_charge_e": -1.27, "largest_move_of_a_film_atom_Å": 1.06, "it_and_its_neighbours_Å": "Ir 0.00 0.00 -1.34; Ti -0.02 0.00 0.89; Ti 2.23 0.00 -2.25; Ti 0.00 -2.23 -2.25; Ti 0.00 2.23 -2.25; Ti -2.23 0.00 -2.25; Ti 0.00 0.00 -4.33"}}, {"site_under_the_outermost_atoms_Å": 4.3, "the_guest_lies": "in the site", "formation_energy_eV": {"rev-vdW-DF2": 7.21, "RPBE": 6.23, "BEEF-vdW": 6.75, "r²SCAN+rVV10": 7.28, "range": "1.05 eV, 15% of their mean size", "signs": "agree"}, "in_rev-vdW-DF2": {"move_off_the_site_Å": 0.14, "height_over_the_clean_face's_outermost_atoms_Å": -4.16, "nearest_neighbours_Å": {"Ti": [2.31, 2.31, 2.31, 2.31, 2.36, 2.38]}, "bader_charge_e": -1.3, "largest_move_of_a_film_atom_Å": 0.42, "it_and_its_neighbours_Å": "Ir 0.00 0.00 -4.16; Ti 0.00 2.31 -4.21; Ti 2.31 0.00 -4.21; Ti -2.31 0.00 -4.20; Ti 0.00 -2.31 -4.20; Ti 0.00 0.00 -6.52; Ti 0.00 0.00 -1.78"}}], "doubts": ["Some of these results are doubtful; see the notes after them."], "notes_on_the_results": {"doubts": ["The state at 0.0 Å may be a magnet, as its test with spin gave no usable energy."]}, "run_times": ["rev-vdW-DF2 single points on a crystal at several volumes in VASP, 2 runs (1 to 2 atoms): 359 to 486 s each on 16 vCPUs (AMD EPYC).", "RPBE single points on a crystal at several volumes in VASP, 2 runs (1 to 2 atoms): 35 to 38 s each on 16 vCPUs (AMD EPYC).", "BEEF-vdW single points on a crystal at several volumes in VASP, 2 runs (1 to 2 atoms): 226 to 399 s each on 16 vCPUs (AMD EPYC, Intel Xeon).", "r²SCAN+rVV10 single points on a crystal at several volumes in VASP, 2 runs (1 to 2 atoms): 80 to 128 s each on 16 vCPUs (AMD EPYC).", "a search with the learned potential PET-MAD, 4 runs (96 atoms): 50 to 101 s each on 16 vCPUs (AMD EPYC).", "rev-vdW-DF2 relaxation of a slab in VASP, with the learned potential PET-MAD choosing the steps, 5 runs (96 atoms): 1,975 to 4,215 s each on 16 vCPUs (AMD EPYC, Intel Xeon).", "rev-vdW-DF2 single point on a slab in VASP, with Bader's charges by critic2, 4 runs (96 atoms): 1,274 to 1,611 s each on 16 vCPUs (AMD EPYC).", "RPBE, BEEF-vdW and r²SCAN+rVV10 single points on a slab in VASP, 4 runs (96 atoms): 4,908 to 6,830 s each on 16 vCPUs (AMD EPYC, Intel Xeon).", "rev-vdW-DF2 test for spin in VASP, 4 runs (96 atoms): 10,055 to 26,008 s each on 16 vCPUs (AMD EPYC, Intel Xeon).", "rev-vdW-DF2 relaxation of a molecule, and its single points in four functionals, in VASP, 2 runs (2 to 4 atoms): 132 to 197 s each on 16 vCPUs (AMD EPYC, Intel Xeon)."]}